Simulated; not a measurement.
{"formula": "La5Y5Sc2", "space_group": "C2/m", "property": "magnetic ground state among collinear orders", "method": {"name": "r²SCAN", "program": "dft", "known_error": "On metals with no moment on V to Ni or in an f shell in our tests, it told rightly whether a magnet has a net moment or is an antiferromagnet in 4 of 7, gave moments to 7 of 18 that have no magnetic order, and made weak magnets' moments several times too large. Its competing phases and elements may have used any of our builds. Put on one zero, their energies agreed within 0.13 meV per atom in nine of ten, but about one magnetic run in fifty ended in another state."}, "notes": ["The moments are spins alone, and a site's is that within a sphere whose radius is about 0.4 of its atom's shortest bond.", "A label such as La2 counts that element's sites, in the structure's order.", "r²SCAN can give a metal moments that are too large, or that the real one lacks, and can choose the wrong order."], "caution": "Some of these results are doubtful; see the notes after them.", "values": {"magnetic_order": "antiferromagnetic", "kind_of_order_is_decided_in_this_method": true, "net_moment_μB_per_formula_unit": 0.0, "site_moments_μB": {"La2": [0.06, -0.06], "Y1": [0.64, -0.64], "Y2": [0.28, -0.28], "Y3": [0.04, -0.04], "Sc": [0.46, -0.46]}, "list_of_orders": [{"order": "the ground state's order (spins opposed in none of the Sc–Y2 pairs at 3.55 Å, all of the Sc–Y1 pairs at 3.65 Å, none of the Y1–Y1 pairs at 5.11 Å and none of the Sc–Y2 pairs at 5.18 Å)", "energy_meV_per_magnetic_atom": -38}, {"order": "spins opposed in none of the Sc–Y1 pairs at 3.65 Å and all of the Y1–Y1 pairs at 5.11 Å (0.3 μB on only 1/5 of the Y and 0.3 μB on Sc)", "energy_meV_per_magnetic_atom": -38}, {"order": "spins opposed in none of the Sc–Y2 pairs at 3.55 Å, all of the Sc–Y3 pairs at 3.66 Å and all of the Sc–Y2 pairs at 5.18 Å (0.6 μB on Sc)", "energy_meV_per_magnetic_atom": -14.3}, {"order": "spins opposed in none of the Y1–Y1 pairs at 5.11 Å and all of the Y1–Y3 pairs at 5.15 Å (0.1 μB on Sc)", "energy_meV_per_magnetic_atom": 0}]}, "structure": {"cell": {"a": 15.231, "b": 5.263, "c": 11.365, "beta": 116.59}, "sites": [["La", "2a", 0, 0, 0], ["La", "4i", 0.0794, 0, 0.7515], ["La", "4i", 0.1671, 0, 0.502], ["Y", "2d", 0, 0.5, 0.5], ["Y", "4i", 0.2439, 0, 0.243], ["Y", "4i", 0.3342, 0, 0.9979], ["Sc", "4i", 0.416, 0, 0.7551]], "relaxed_in": "r²SCAN", "starting_structure": "a calculated one from the Alexandria database"}, "ground_state": {"method": "r²SCAN", "program": "dft", "energy_above_hull_meV_per_atom": 68}, "notes_on_the_results": {"notes": ["By their coarse meshes of k-points, the list's energies can be several meV off.", "Spins are opposed in all of the Sc–Y1 pairs at 3.66 Å and in all of the Sc–Sc pairs at 4.98 Å. The spins form alternating (001) layers, 2.6 to 5.0 Å apart.", "This is the lowest state found from 14 collinear starts. The list's distances and energies, per magnetic atom, are from rougher runs with fewer k-points, on the structure relaxed from parallel spins. With the two compared states relaxed and with the full k-points, this state lies 55 meV per magnetic atom below the state that parallel spins led to. Some spins of a parallel start turned over by themselves, so there is no relaxed parallel state to compare with. One of the rougher runs did end with its spins parallel on Y1 with La1, the smaller Y1 and Sc opposed (0.2 μB on only 1/10 of the Y and 0.1 μB on Sc), at +8.5 on the list's scale. The list leaves out further states, from +1.4 up. The atoms that count as magnetic here are 1/5 of the Y and all of the Sc."]}}